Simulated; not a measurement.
{"formula": "RbTiO(PO4)", "space_group": "Pna2_1", "property": "relaxed structure and ground state", "method": {"name": "rev-vdW-DF2", "program": "VASP 6.6.1", "in_general": "The crystal is relaxed with density functional theory in VASP, a plane-wave PAW code, using rev-vdW-DF2, a nonlocal van der Waals functional, with spin. DFT starts from a learned potential's guess (PET-MAD or PET-OMat) where that lies near the starting structure, and from the starting structure too where the guess goes far. A few collinear magnetic orders are tried wherever a moment survives, and the relaxation keeps the starting symmetry unless such an order lowers it. All this is at 0 K, for perfectly ordered crystals, without zero-point energy, spin–orbit coupling or a Hubbard U. VASP gives the energies, forces and stresses, and our own optimiser moves the atoms and the cell, with the stress corrected for the finite cutoff."}, "values": {"volume_Å3_per_atom": 14.05, "density_g_per_cm3": 3.61, "formation_energy_eV_per_atom": -2.742, "band_gap_eV": 3.13, "least_direct_gap_eV": 3.13, "magnetic_order": "none"}, "structure": {"cell": {"a": 13.007, "b": 6.535, "c": 10.576}, "sites": [["Rb", "4a", 0.1067, 0.1913, 0], ["Rb", "4a", 0.116, 0.7827, 0.2484], ["Ti", "4a", 0.1281, 0.499, 0.5689], ["Ti", "4a", 0.2467, 0.7625, 0.8184], ["P", "4a", 0.0005, 0.3334, 0.3138], ["P", "4a", 0.1797, 0.0029, 0.5614], ["O", "4a", 0.013, 0.4806, 0.4261], ["O", "4a", 0.0131, 0.5399, 0.69], ["O", "4a", 0.095, 0.8071, 0.8352], ["O", "4a", 0.0983, 0.2005, 0.2936], ["O", "4a", 0.1121, 0.1923, 0.5903], ["O", "4a", 0.1134, 0.813, 0.5306], ["O", "4a", 0.2202, 0.4597, 0.4318], ["O", "4a", 0.2225, 0.551, 0.6852], ["O", "4a", 0.2484, 0.4602, 0.1757], ["O", "4a", 0.248, 0.5435, 0.9461]], "relaxed_in": "rev-vdW-DF2", "starting_structure": "a measured one from the Crystallography Open Database", "before_relaxation": {"space_group": "Pna2_1", "cell": {"a": 12.963, "b": 6.503, "c": 10.561}, "sites": [["Rb", "4a", 0.1055, 0.1921, 0], ["Rb", "4a", 0.115, 0.7835, 0.2488], ["Ti", "4a", 0.1271, 0.4997, 0.5745], ["Ti", "4a", 0.2483, 0.768, 0.8231], ["P", "4a", 0.0003, 0.3331, 0.3169], ["P", "4a", 0.1799, 0.0019, 0.5623], ["O", "4a", 0.0145, 0.4791, 0.4286], ["O", "4a", 0.0136, 0.5389, 0.6943], ["O", "4a", 0.0945, 0.8062, 0.8376], ["O", "4a", 0.0981, 0.2018, 0.2952], ["O", "4a", 0.1129, 0.1904, 0.5901], ["O", "4a", 0.1138, 0.8115, 0.5322], ["O", "4a", 0.222, 0.4607, 0.4315], ["O", "4a", 0.2226, 0.5451, 0.6845], ["O", "4a", 0.2479, 0.4579, 0.1743], ["O", "4a", 0.249, 0.5437, 0.9474]]}}, "measured": ["Measured at 293 K: a = 12.963 Å, b = 6.503 Å and c = 10.561 Å (Norberg et al., Acta Crystallographica B, 2003; COD 2103975). The relaxed volume is 1.0% larger. In the measured cell, the relaxed fractional coordinates put every atom within 0.06 Å of its measured place."], "notes_on_the_results": {"notes": ["Relaxed RbTiO(PO₄): space group Pna2_1, 64 atoms in the primitive cell, 14.05 Å³ per atom, 3.61 g/cm³", "Neighbours: Rb1 and Rb2 have 9 O at 2.76 to 3.41 Å [more O from 3.74 Å]. Ti1 and Ti2 have 6 O at 1.77 to 2.13 Å [TiO₆ octahedron, uneven bonds, angles 82 to 101°]. P1 and P2 have 4 O at 1.54 to 1.56 Å. O1, O2, O4, O6, O9 and O10 have 1 P at 1.54 to 1.56 Å, 1 Ti at 1.97 to 2.13 Å (P–O–Ti 131 to 134°) and 2 Rb at 2.76 to 3.23 Å. O3 and O5 have 1 P at 1.55 to 1.56 Å, 1 Ti at 2.00 to 2.03 Å (P–O–Ti 133 to 135°) and 1 Rb at 3.06 to 3.41 Å. O7 has 2 Ti at 1.81 and 1.90 Å (139° apart) and 2 Rb at 2.81 and 3.17 Å. O8 has 2 Ti at 1.77 and 2.00 Å (137° apart) and 2 Rb at 2.82 and 3.10 Å. The shortest Rb–P distance is 3.37 Å, Ti–Ti 3.47 Å, Rb–Ti 3.68 Å and Rb–Rb 3.75 Å.", "Formation energy: −2.742 eV per atom, from bcc Rb (space group Im-3m), ω-Ti (space group P6/mmm; rev-vdW-DF2 puts this form 11 meV per atom lower than hcp Ti), black P (space group Cmce; measured enthalpies start from red P or else from white P, which lies higher) and O₂ molecules.", "Magnetism: no moments survive from a start with parallel spins.", "Band gap (rev-vdW-DF2): 3.13 eV, direct, at the zone-boundary point k = (0, 0.5, 0.5). The conduction bands are as low at Γ, to within 0.01 eV. Here k is in the reciprocal axes of the conventional cell."]}, "run_times": {"this_calculation": ["The learned potential PET-MAD, first guess at the structure, which DFT may not use (64 atoms): 24 s on 4 vCPUs (Intel Xeon).", "VASP, rev-vdW-DF2 single point, 2 runs (64 atoms): 13 min (8 k-points, spin-polarised, light settings) and 17 min (24 k-points) on 32 vCPUs (Intel Xeon).", "The learned potential PET-OMat, finite-difference Hessian to precondition DFT's relaxation (64 atoms): 23 s on 4 vCPUs (Intel Xeon).", "VASP, rev-vdW-DF2 relaxation (64 atoms, 8 k-points, 3 steps): 22 min on 32 vCPUs (Intel Xeon).", "VASP, rev-vdW-DF2 single point with band energies (64 atoms, 12 k-points, bands at 84 k-points): 72 min on 32 vCPUs (AMD EPYC).", "Together these used 66 vCPU-hours."]}}